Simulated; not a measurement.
{"formula": "BiHfTe", "space_group": "R-3m", "property": "relaxed structure and formation energy", "method": {"name": "r²SCAN+rVV10", "program": "dft", "known_error": "On layered crystals in our tests, it missed measured formation enthalpies by 0.08 eV per atom and volumes by 1.9% on average. Its competing phases and elements may have used any of our builds. Put on one zero, their energies agreed within 0.13 meV per atom in nine of ten, but about one magnetic run in fifty ended in another state."}, "notes": ["A learned potential took the relaxation's first steps, and DFT finished it. No distortion of lower symmetry was looked for, except any that an order of spins or orbitals brings, so the crystal may be unstable against one.", "The values with spin–orbit coupling rest on a further run, with no atom moved. All the others leave it out.", "The hull is built from a list of measured and predicted phases of these elements, in the same method. Most of those were relaxed by a learned potential and then loosely by DFT, which in a few left the potential's cell as it was.", "In our tests the cohesive energies of 22 transition metals missed by 0.4 eV per atom on average, and a compound carries its elements' errors in proportion.", "Without spin–orbit coupling, which lowers free atoms of Tl, Pb, Bi and Po, the cohesive energy is too high.", "The states at the Fermi level are averaged over about 0.1 eV.", "Our list of phases has no other structure of this formula, so none was compared."], "structure": {"cell": {"a": 3.745, "c": 44.026}, "sites": [["Bi", "6c", 0, 0, 0.13], ["Hf", "6c", 0, 0, 0.4137], ["Te", "6c", 0, 0, 0.2943]], "relaxed_in": "r²SCAN+rVV10", "before_relaxation": {"source": "a calculated one from the Alexandria database", "space_group": "R-3m", "cell": {"a": 3.758, "c": 44.926}, "sites": [["Bi", "6c", 0, 0, 0.131], ["Hf", "6c", 0, 0, 0.4149], ["Te", "6c", 0, 0, 0.2927]]}}, "values": {"formation_energy_eV_per_atom": -0.481, "energy_above_hull_meV_per_atom": 115, "cohesive_energy_eV_per_atom": 4.39, "band_gap_eV": 0.0, "states_at_fermi_level_per_eV_per_atom": 0.44, "unenhanced_sommerfeld_coefficient_mJ_per_K2_per_mol_of_atoms": 1.04, "density_g_per_cm3": 9.6, "volume_Å3_per_atom": 29.71, "magnetic_order": "none", "formation_energy_with_spin_orbit_eV_per_atom": -0.487, "band_gap_with_spin_orbit_eV": 0.0, "states_at_fermi_level_with_spin_orbit_per_eV_per_atom": 0.46, "dimensions_of_bonding": 2, "is_polar": false, "nearest_neighbours_Å": {"Hf–Te": 2.83, "Bi–Hf": 3.07}, "neighbours": {"Bi": "3 Hf at 3.07 Å [distorted trigonal pyramid]", "Hf": "3 Te at 2.83 Å, 3 Bi at 3.07 Å and 6 Hf at 3.75 Å", "Te": "3 Hf at 2.83 Å [TeHf₃ trigonal pyramid]"}, "shortest_distances_of_other_pairs_Å": {"Bi–Bi": 3.75}, "lowest_mixture_of_other_formulas": [{"formula": "HfBi2", "space_group": "I4/mcm", "share_of_atoms": 0.5, "formation_energy_eV_per_atom": -0.211, "structure_is_from": "Alexandria"}, {"formula": "HfTe2", "space_group": "P-3m1", "share_of_atoms": 0.5, "formation_energy_eV_per_atom": -0.981, "structure_is_from": "the Materials Project"}], "energy_above_that_mixture_meV_per_atom": 115}, "notes_on_the_results": {"notes": ["Through its 3 Te, Hf shares corners with 6 Hf (Hf–Te–Hf 83°). That count leaves out Bi.", "The strongest bonds, judged by their lengths, form layers, and the shortest contact between those is Bi–Bi at 3.89 Å.", "The formation energy is relative to rhombohedral Bi, hcp Hf and trigonal Te.", "No lower state came from starting with parallel spins."]}, "run_times": {"relaxation_and_ground_state": ["The learned potential PET-MAD, first guess at the structure, which DFT may not use (6 atoms): 12 s on 4 vCPUs (AMD EPYC).", "r²SCAN+rVV10 single point, 4 runs (6 atoms): from 7 s (200 k-points, light settings) to 15 s (200 k-points, spin-polarised, light settings) on 4 vCPUs, summing to 48 s.", "r²SCAN+rVV10 relaxation, 2 runs (6 atoms, 6 steps): 10 s (200 k-points) and 18 s (675 k-points) on 16 vCPUs (Intel Xeon).", "r²SCAN+rVV10 single point with band energies (6 atoms, 289 k-points, bands at 160 k-points): 10 s on 16 vCPUs (Intel Xeon).", "r²SCAN+rVV10 single point with density of states (6 atoms, 128 k-points, 1,024-point k-mesh for the density of states): 19 s on 4 vCPUs (Intel Xeon).", "r²SCAN+rVV10+SOC single point with density of states (6 atoms, 128 k-points, 1,024-point k-mesh for the density of states): 19 s on 16 vCPUs (Intel Xeon).", "Together these used 20 vCPU-minutes."]}}